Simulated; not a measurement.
{"material": "amorphous SiO₂/largely crystalline HfO₂ with an oxide layer of 75% Po and 25% Ga", "family": "dipole layers between amorphous silica and largely crystalline hafnia", "design": {"dopant": "Po", "codopant": "Ga", "share": 25}, "added_cations_1e14_per_cm2": {"Ga": 1.81, "Po": 5.44}, "method": "Learned potentials made this structure. NEP89 quenched the two films, and PET-MAD relaxed them, and then, with every mass set to 25 u, melted the middle of the stack at 5000 K, held it at 3200 K for 4.5 ps, cooled it to 1400 K in 9 ps and then to 100 K, and relaxed it. r²SCAN at 500 eV (PAW, Γ point, dipole correction) then relaxed it for up to 12 steps, towards 0.12 eV/Å. Atoms tagged 0 stayed where the potentials put them, and those tagged 2 moved as one body. The undoped stacks' and crystalline oxides' values were calculated beforehand in the DFT code, with the same PAW files. A threshold shift is the vacuum step of a blank, which is the same stack with a layer of HfO₂, less this stack's.", "check_against_measurements": "This method missed its check: for six elements, differences between mean shifts were 0.32 V off, where 0.25 was allowed and predicting no change gives 0.44. That supports a large change's direction, and not its size. The other quantities are unchecked. No measured shift was compared for Ga. No measured shift was compared for Po.", "limits": "There is no silicon channel, gate metal or fixed charge, and the layer was put at the interface by hand. The potentials have no explicit long-range electrostatics. PET-MAD's energies favour large dipoles more than r²SCAN's do, so it probably exaggerates differences between layers. The slab's free faces can set its gap. The melt's height is fixed by an assumed volume for each oxide, which the added thickness mostly repeats.", "note": "This is one small glass. Its step scatters from glass to glass by 0.6 to 1.2 V, depending on the layer, so only the mean of many is a prediction. A state's shares are as the DFT code divides it among the atoms, and another division would give other shares.", "zero_of_the_shifts": "The blank only adds HfO₂ to HfO₂, which should shift nothing, yet its vacuum step lies 0.26 ± 0.05 V from that of the stack with no layer, for an unknown cause. So the zero of these shifts is unsure by about that much, and those from the blank were mostly more negative than the measured ones.", "threshold_shift_of_all_cells_V": {"mean": -0.705, "standard_error": 0.066, "cells": 123, "mean_from_the_stack_with_no_layer": -0.446}, "r2SCAN": {"vacuum_step_hafnia_less_silica_eV": -0.009, "slab_gap_eV": 3.105, "highest_filled_state_shares": {"O": 0.95, "Si": 0.0, "Hf": 0.05, "Po": 0.0, "Ga": 0.0}, "lowest_empty_state_shares": {"O": 0.49, "Si": 0.02, "Hf": 0.05, "Po": 0.43, "Ga": 0.0}, "threshold_shift_V": -1.613, "largest_force_left_eV_per_angstrom": 0.346, "dopants": {"Ga": {"effective_coordination_number": 4.0, "oxygen_bond_angstrom": 1.869, "share_of_its_oxygens_on_Si": 0.0, "share_of_its_oxygens_on_Hf": 0.75}, "Po": {"effective_coordination_number": 3.49, "oxygen_bond_angstrom": 2.064, "share_of_its_oxygens_on_Si": 0.22, "share_of_its_oxygens_on_Hf": 0.7}}, "Si_O_Si_bridges": 44, "oxygens_on_one_Si": 8, "O_O_bonds": 0}, "structure_from_the_learned_potentials": {"cell_angstrom": [10.5, 10.5, 29.0], "elements": "O Si O Si O O O Si Si Si Si O O O O O O O Si O O O O O O O O Si Si O O O Si Si Si Si O O O O O Si O Si Si O O Si O O O Si Si Si O O Si O O O O O O O O O O Si Si O O Si O O O O Hf O Hf O Hf O O O O O O O Hf O O O O Hf O Hf Hf Hf Hf Hf O O O O O O O O Hf Hf O O O O O O O O Hf Hf O O Hf O Hf O O Hf O Hf O Hf O O Hf O Hf O Hf Hf O Hf O O Po O O Po O O Ga O Po O Po O Ga O Po O O O O O O O Po", "tags": "11100011011101111000110011011101001011001111000111100000000100000100000112211211111112122112122122112222121111211122211212222222211211212212112211111111111111111111111", "positions_angstrom": [[6.853, 7.543, 17.481], [3.775, 0.414, 11.839], [6.196, 2.88, 9.288], [8.991, 2.382, 6.253], [5.299, 9.043, 7.152], [9.316, 6.219, 5.167], [3.068, 0.281, 13.282], [8.764, 2.108, 11.618], [4.609, 7.704, 7.735], [1.966, 5.7, 11.06], [4.821, 5.485, 12.282], [1.726, 9.734, 9.482], [9.418, 9.768, 7.514], [9.987, 1.125, 12.046], [7.051, 5.397, 9.59], [5.246, 7.006, 11.811], [4.504, 5.062, 9.277], [3.86, 3.095, 8.04], [1.38, 1.75, 6.612], [6.755, 5.609, 5.16], [3.198, 5.422, 12.105], [4.64, 7.787, 9.334], [10.026, 8.776, 5.166], [5.055, 3.831, 5.901], [5.571, 4.323, 11.431], [8.21, 1.524, 10.194], [8.08, 2.36, 7.607], [5.154, 8.294, 10.762], [9.563, 5.214, 11.32], [1.944, 7.277, 10.614], [10.437, 7.407, 7.365], [8.953, 9.292, 12.712], [5.292, 5.45, 5.833], [2.692, 6.386, 6.184], [2.512, 0.611, 9.241], [8.342, 5.941, 8.793], [4.071, 9.381, 11.316], [9.604, 5.572, 9.728], [0.071, 2.704, 6.525], [8.96, 0.892, 5.548], [2.076, 4.641, 9.803], [10.28, 10.211, 12.817], [0.586, 5.43, 11.856], [1.113, 8.685, 10.538], [9.948, 10.167, 6.016], [8.339, 5.241, 7.352], [8.464, 3.611, 5.334], [7.29, 1.734, 8.877], [0.756, 3.57, 14.689], [0.94, 9.352, 12.005], [4.687, 7.603, 15.703], [4.161, 2.634, 6.518], [5.199, 0.071, 7.667], [8.218, 5.172, 5.733], [0.951, 0.298, 6.014], [2.693, 2.35, 5.846], [10.4, 7.28, 5.734], [2.547, 5.174, 7.277], [3.906, 0.121, 8.645], [10.158, 8.465, 9.87], [8.208, 7.57, 8.634], [5.4, 6.366, 7.2], [3.919, 6.022, 5.15], [6.625, 0.3, 8.375], [1.715, 1.569, 8.175], [2.883, 1.223, 10.72], [4.995, 1.237, 6.541], [9.597, 8.398, 8.364], [3.162, 4.442, 8.605], [3.12, 7.67, 7.078], [1.366, 6.71, 5.332], [5.855, 4.361, 9.835], [2.826, 4.155, 19.449], [1.828, 9.545, 23.846], [1.829, 6.048, 23.85], [9.994, 4.624, 18.188], [4.782, 4.25, 19.403], [1.826, 2.545, 23.846], [6.441, 8.808, 15.909], [0.184, 5.962, 20.257], [6.427, 0.807, 19.302], [5.403, 5.315, 13.761], [8.228, 6.89, 19.555], [5.571, 6.051, 20.184], [4.276, 5.616, 17.683], [4.233, 4.298, 21.837], [4.19, 0.814, 18.946], [9.482, 4.303, 21.835], [2.979, 7.796, 23.422], [4.502, 8.062, 18.583], [0.31, 9.561, 20.165], [9.486, 7.795, 21.837], [2.129, 8.172, 15.425], [2.975, 0.796, 23.419], [6.754, 0.798, 22.033], [1.425, 5.3, 18.795], [0.393, 9.546, 22.317], [5.644, 6.047, 22.321], [6.383, 7.748, 19.508], [10.053, 7.771, 19.598], [9.479, 0.802, 21.834], [1.508, 4.298, 22.032], [9.519, 9.55, 23.785], [9.517, 2.55, 23.786], [9.204, 5.472, 15.723], [9.521, 6.047, 23.792], [10.144, 0.404, 17.642], [2.85, 9.607, 17.518], [3.145, 7.316, 17.116], [8.958, 3.858, 19.77], [6.758, 4.299, 22.031], [8.108, 2.054, 19.353], [9.738, 7.587, 17.642], [5.094, 2.293, 14.931], [4.229, 0.797, 21.836], [7.08, 6.047, 23.849], [4.27, 9.548, 23.794], [0.011, 2.52, 20.135], [7.514, 8.05, 12.552], [8.225, 0.798, 23.418], [6.668, 4.951, 16.166], [4.27, 6.045, 23.79], [8.229, 7.796, 23.421], [1.513, 7.797, 22.03], [2.975, 4.295, 23.42], [7.077, 2.549, 23.848], [6.76, 7.796, 22.032], [5.64, 2.548, 22.32], [7.079, 9.546, 23.847], [4.278, 1.079, 16.927], [6.189, 0.187, 17.372], [5.641, 9.546, 22.321], [2.582, 1.692, 16.049], [7.389, 4.594, 18.728], [0.39, 2.548, 22.317], [7.404, 7.122, 14.479], [8.227, 4.298, 23.42], [1.504, 0.797, 22.03], [9.64, 0.681, 19.575], [0.392, 6.048, 22.321], [8.51, 6.162, 12.144], [8.214, 5.963, 17.543], [4.235, 7.803, 21.839], [4.267, 2.547, 23.789], [10.264, 9.476, 16.216], [1.86, 7.302, 18.841], [0.18, 10.494, 14.346], [7.481, 5.113, 14.297], [4.726, 10.115, 15.424], [8.3, 9.53, 15.752], [4.85, 4.412, 16.37], [6.208, 9.106, 13.727], [3.634, 8.757, 14.21], [5.198, 1.189, 12.086], [2.658, 2.784, 14.382], [8.023, 9.936, 19.541], [0.419, 4.904, 15.793], [5.665, 2.591, 20.199], [6.279, 1.04, 13.829], [1.624, 5.747, 16.811], [7.653, 2.266, 12.804], [5.606, 9.563, 20.214], [4.882, 2.986, 17.595], [3.403, 4.422, 15.249], [6.663, 8.808, 10.894], [9.254, 3.637, 11.441], [3.34, 9.517, 19.505]]}, "structure_after_r2SCAN": {"cell_angstrom": [10.5, 10.5, 29.0], "elements": "O Si O Si O O O Si Si Si Si O O O O O O O Si O O O O O O O O Si Si O O O Si Si Si Si O O O O O Si O Si Si O O Si O O O Si Si Si O O Si O O O O O O O O O O Si Si O O Si O O O O Hf O Hf O Hf O O O O O O O Hf O O O O Hf O Hf Hf Hf Hf Hf O O O O O O O O Hf Hf O O O O O O O O Hf Hf O O Hf O Hf O O Hf O Hf O Hf O O Hf O Hf O Hf Hf O Hf O O Po O O Po O O Ga O Po O Po O Ga O Po O O O O O O O Po", "tags": "11100011011101111000110011011101001011001111000111100000000100000100000112211211111112122112122122112222121111211122211212222222211211212212112211111111111111111111111", "positions_angstrom": [[6.684, 7.295, 17.37], [3.731, 0.336, 11.844], [6.208, 2.87, 9.288], [8.991, 2.382, 6.253], [5.299, 9.043, 7.152], [9.316, 6.219, 5.167], [2.974, 0.14, 13.245], [8.766, 2.045, 11.622], [4.609, 7.704, 7.735], [1.912, 5.653, 11.028], [4.737, 5.408, 12.271], [1.731, 9.7, 9.459], [9.418, 9.768, 7.514], [10.013, 1.082, 12.046], [7.04, 5.396, 9.575], [5.16, 6.94, 11.823], [4.496, 5.05, 9.291], [3.86, 3.095, 8.04], [1.38, 1.75, 6.612], [6.755, 5.609, 5.16], [3.133, 5.339, 12.051], [4.634, 7.756, 9.329], [10.026, 8.776, 5.166], [5.055, 3.831, 5.901], [5.578, 4.298, 11.428], [8.241, 1.488, 10.172], [8.08, 2.36, 7.607], [5.143, 8.224, 10.773], [9.527, 5.168, 11.304], [1.916, 7.233, 10.586], [10.437, 7.407, 7.365], [8.929, 9.254, 12.704], [5.292, 5.45, 5.833], [2.692, 6.386, 6.184], [2.503, 0.592, 9.237], [8.342, 5.941, 8.793], [4.055, 9.317, 11.298], [9.6, 5.527, 9.709], [0.071, 2.704, 6.525], [8.96, 0.892, 5.548], [2.038, 4.608, 9.764], [10.272, 10.152, 12.815], [0.55, 5.378, 11.84], [1.112, 8.654, 10.518], [9.948, 10.167, 6.016], [8.339, 5.241, 7.352], [8.464, 3.611, 5.334], [7.3, 1.725, 8.878], [0.371, 3.191, 14.831], [0.922, 9.29, 11.988], [4.584, 7.456, 15.594], [4.161, 2.634, 6.518], [5.199, 0.071, 7.667], [8.218, 5.172, 5.733], [0.951, 0.298, 6.014], [2.693, 2.35, 5.846], [10.4, 7.28, 5.734], [2.547, 5.174, 7.277], [3.906, 0.121, 8.645], [10.153, 8.457, 9.862], [8.208, 7.57, 8.634], [5.4, 6.366, 7.2], [3.919, 6.022, 5.15], [6.625, 0.3, 8.375], [1.715, 1.569, 8.175], [2.857, 1.177, 10.724], [4.995, 1.237, 6.541], [9.597, 8.398, 8.364], [3.162, 4.442, 8.605], [3.12, 7.67, 7.078], [1.366, 6.71, 5.332], [5.858, 4.35, 9.835], [2.71, 3.717, 19.3], [1.693, 9.136, 23.676], [1.694, 5.638, 23.68], [10.083, 4.153, 17.879], [4.645, 3.864, 19.268], [1.691, 2.135, 23.676], [6.308, 8.693, 15.929], [-0.006, 5.477, 20.022], [6.329, 0.446, 19.215], [5.238, 5.193, 13.763], [8.069, 6.607, 19.393], [5.444, 5.643, 20.003], [4.071, 5.285, 17.498], [4.098, 3.888, 21.666], [4.081, 0.414, 18.789], [9.348, 3.894, 21.665], [2.844, 7.386, 23.252], [4.349, 7.731, 18.455], [0.206, 9.168, 19.987], [9.351, 7.386, 21.667], [2.011, 7.891, 15.22], [2.84, 0.386, 23.249], [6.619, 0.388, 21.863], [1.427, 4.978, 18.637], [0.258, 9.136, 22.146], [5.509, 5.638, 22.151], [6.199, 7.39, 19.416], [9.926, 7.379, 19.47], [9.344, 0.392, 21.664], [1.373, 3.888, 21.862], [9.384, 9.14, 23.614], [9.382, 2.14, 23.616], [8.993, 5.264, 15.608], [9.386, 5.638, 23.622], [10.083, 0.074, 17.509], [2.614, 9.213, 17.394], [3.005, 7.018, 16.942], [8.982, 3.503, 19.558], [6.623, 3.889, 21.86], [8.024, 1.714, 19.21], [9.621, 7.278, 17.504], [5.086, 2.08, 14.963], [4.094, 0.387, 21.666], [6.945, 5.637, 23.679], [4.135, 9.139, 23.624], [-0.048, 2.12, 19.967], [7.513, 7.975, 12.58], [8.09, 0.388, 23.248], [6.482, 4.709, 16.04], [4.135, 5.635, 23.62], [8.094, 7.387, 23.25], [1.378, 7.387, 21.86], [2.84, 3.885, 23.25], [6.942, 2.14, 23.677], [6.625, 7.386, 21.862], [5.505, 2.139, 22.15], [6.944, 9.136, 23.677], [4.132, 0.857, 16.809], [6.078, -0.153, 17.241], [5.506, 9.136, 22.151], [2.38, 1.418, 16.069], [7.443, 4.263, 18.544], [0.255, 2.138, 22.147], [7.292, 6.944, 14.393], [8.092, 3.888, 23.25], [1.369, 0.387, 21.86], [9.539, 0.317, 19.426], [0.257, 5.639, 22.15], [8.478, 6.123, 12.091], [8.005, 5.752, 17.389], [4.1, 7.393, 21.669], [4.132, 2.137, 23.618], [10.173, 9.178, 16.1], [1.778, 6.964, 18.763], [0.172, 10.385, 14.348], [7.312, 4.948, 14.225], [4.532, 9.952, 15.317], [8.204, 9.292, 15.683], [4.667, 4.066, 16.161], [6.172, 9.052, 13.711], [3.548, 8.58, 14.129], [5.143, 1.112, 12.109], [2.187, 2.463, 14.387], [7.917, 9.591, 19.391], [0.1, 4.494, 16.025], [5.554, 2.213, 20.028], [6.253, 0.907, 13.813], [1.498, 5.488, 16.654], [7.631, 2.116, 12.775], [5.482, 9.203, 20.068], [4.765, 2.7, 17.472], [3.182, 4.046, 15.061], [6.654, 8.707, 10.916], [9.212, 3.593, 11.457], [3.167, 9.151, 19.348]]}, "run_times": ["melt and quench of 2 cells with the learned potential PET-MAD, 64 runs (167 atoms): 2,151 to 11,276 s each on 4 vCPUs (AMD EPYC, Intel Xeon).", "r²SCAN relaxation, 127 runs (167 atoms): 520 to 3,984 s each on 16 vCPUs (AMD EPYC, Intel Xeon).", "HSE06 single point, 4 runs (167 atoms): 663 to 1,108 s each on 16 vCPUs (AMD EPYC, Intel Xeon)."]}